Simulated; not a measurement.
{"formula": "PtSe2Br6", "space_group": "P-1", "property": "effective masses", "method": {"name": "r²SCAN+rVV10 without spin–orbit coupling or phonons, as the bare bands' conductivity masses, averaged over each edge's carriers at 300 K", "program": "The DFT code and BoltzTraP2 26.3.1", "known_error": "We have no test on crystals of molecules, whose masses depend strongly on the functional, and whose real carriers often hop as small polarons."}, "notes": ["A carrier's mass is the harmonic mean over directions.", "The distance to the next band is the least at one k-point, among the states within 0.1 eV of the edge.", "Spin–orbit coupling on its heavy atoms can change the masses markedly.", "Coordinates of k are in the reciprocal axes of the conventional cell.", "The remaining notes are on the crystal's structure and ground state.", "With spin–orbit coupling a gap in r²SCAN+rVV10 is usually too narrow, so it needn't be nearer the real one than the gap without."], "caution": "Some of these results are doubtful; see the notes after them.", "structure": {"cell": {"a": 5.175, "b": 6.404, "c": 8.653, "alpha": 103.49, "beta": 96.69, "gamma": 100.3}, "sites": [["Pt", "1a", 0, 0, 0], ["Se", "2i", 0.3129, 0.2717, 0.2072], ["Br", "2i", 0.0621, 0.548, 0.2287], ["Br", "2i", 0.283, 0.1891, 0.4548], ["Br", "2i", 0.3244, 0.1037, 0.8321]], "relaxed_in": "r²SCAN+rVV10", "starting_structure": "a calculated one, made by putting other elements into a structure from the Materials Project or the Crystallography Open Database and relaxing it with the learned potential PET-OMat"}, "values": {"electron_mass_mₑ": 0.53, "electron_masses_by_direction_mₑ": {"at 8° from [1−10]": 0.22, "at 10° from the normal to the ab plane": 1.1, "at 10° from [110]": 7.5}, "electron_density_of_states_mass_mₑ": 1.4, "effective_density_of_conduction_states_at_300_K_per_cm3": 4.3e+19, "conduction_bottom_at": "zone-boundary point k = (0, 0.5, −0.5)", "distance_to_the_next_conduction_band_eV": 0.17, "hole_mass_mₑ": 1.6, "hole_masses_by_direction_mₑ": {"at 14° from [1−10]": 0.58, "at 7° from [110]": 7.8, "at 7° from the normal to the ab plane": 29}, "hole_density_of_states_mass_mₑ": 5.2, "effective_density_of_valence_states_at_300_K_per_cm3": 3e+20, "valence_top_at": "zone-boundary point k = (0, 0.5, −0.5)", "distance_to_the_next_valence_band_eV": 0.14}, "ground_state": {"method": "r²SCAN+rVV10", "program": "dft", "energy_above_hull_meV_per_atom": 60, "magnetic_order": "none"}, "notes_on_the_results": {"notes": ["HSE06 puts the valence top at zone-boundary point k = (0.5, 0, 0), so the holes' masses may differ from these.", "The remaining notes are on the crystal's structure and ground state.", "The crystal's relaxation moved far from the starting structure.", "In our tests on crystals of molecules, so narrow a gap in r²SCAN+rVV10 was typically 25 to 40% narrower than HSE06's."]}, "run_times": {"this_property": ["r²SCAN+rVV10 single point with band energies, 5 runs (9 atoms, 45 k-points): from 10 s (bands at 110 k-points) to 25 s (bands at 320 k-points) on 16 vCPUs (Intel Xeon), summing to 76 s.", "BoltzTraP2, band interpolation and Boltzmann transport (9 atoms, 6 bands, 644 irreducible k-points): 12 s on 4 vCPUs (AMD EPYC).", "Together these used 21 vCPU-minutes."]}}